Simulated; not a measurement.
{"formula": "Ge4TeSe3", "space_group": "R3m", "property": "point defect", "of": {"defect": "F on Te's site"}, "method": {"name": "r²SCAN+rVV10 supercell at one k-point, searched from several starting structures in PBEsol, corrected for its size, and set against HSE06's band edges, with the energies of the states that are stable or nearly so from a larger supercell of 96 atoms", "program": "VASP 6.6.1, with our DFT code for the band edges and the permittivity, and pydefect 0.10.1 for the correction", "known_error": "Twenty donors' levels were 0.15 eV from measured ones on average, but the seven deeper than 0.1 eV were 0.4 off and the worst 1.4; formation energies were 0.5 eV off for Schottky and Frenkel pairs, nearly all in halides, and a like calculation of neutral oxygen vacancies was 0.8 eV off; those tests had no larger supercell."}, "notes": ["The remaining notes are on the crystal's structure and ground state.", "The ground state's two gaps alone don't show whether spin–orbit coupling has inverted the bands.", "With spin–orbit coupling a gap in r²SCAN+rVV10 is usually too narrow, unless the bands are inverted, so it needn't be nearer the real one than the gap without."], "caution": "Some of these results are doubtful; see the notes after them.", "values": {"host_band_gap_eV": 0.36, "stable_charges": [1, -1], "further_charges_may_be_stable": true, "transition_levels": [{"charges": "+1/-1", "above_valence_band_eV": 0.34, "below_conduction_band_eV": 0.03}], "formation_energy_with_fermi_level_at_valence_band_top_eV": {"+1": 0.98, "-1": 1.66}, "formation_energy_with_fermi_level_in_mid_gap_eV": 1.17, "growth_for_these_energies": {"favours_the_defect": "most", "chemical_potentials_from_elements_at_0_K_eV": {"F": -3.33, "Te": -0.14}, "in_equilibrium_with": ["the phases into which the crystal would decompose, in its place", "elemental Ge", "solid GeSe from Alexandria", "solid Ge₃F₈ from the Materials Project"]}}, "structure": {"cell": {"a": 7.955, "c": 10.702}, "sites": [["Ge", "3a", 0, 0, 0], ["Ge", "9b", 0.1599, 0.8401, 0.3338], ["Te", "3a", 0, 0, 0.5296], ["Se", "9b", 0.1672, 0.8328, 0.8763]], "relaxed_in": "r²SCAN+rVV10", "starting_structure": "an ordered model of a disordered alloy, made by putting other elements into a structure from the Materials Project or the Crystallography Open Database and relaxing it with the learned potential PET-OMat"}, "ground_state": {"method": "r²SCAN+rVV10", "program": "our DFT code", "energy_above_hull_meV_per_atom": 65, "magnetic_order": "none"}, "notes_on_the_results": {"notes": ["Charges from +1 to −1 were calculated, in a supercell of 48 atoms whose images lie 9.9 Å apart. There, at one mean-value k-point, away from Γ, VASP relaxed 19 defect structures with PBEsol, and then, with r²SCAN+rVV10, the best at each charge that the defect held. A relaxation stops, often at its first step in the second functional, once it is predicted to gain under 4 meV more in the first or 8 meV in the second, and that gain is counted. One that runs out of steps may have up to 50 meV left. The size correction (after Kumagai and Oba) uses a static permittivity of 30 to 68 by axis, from our DFT code's perturbation theory with r²SCAN. That functional gives this crystal a direct gap of only 0.25 eV, so the permittivity is a rough one, from a coarse k-mesh that avoids the points of high symmetry.", "Aligned by the mean electrostatic potential, HSE06's valence-band top lies 0.03 eV below r²SCAN+rVV10's, and its conduction-band bottom 0.11 eV above r²SCAN+rVV10's, whose gap is 0.22 eV with the supercell's settings. These values leave out spin–orbit coupling, which narrows the ground state's gap by 0.11 eV. Unless it is said below, a deep level stays put while those edges move, so its depth changes by that edge's shift.", "With r²SCAN+rVV10, VASP also relaxed the states that are stable or nearly so in a larger supercell, of 96 atoms whose images lie 14.1 Å apart, and corrected them likewise. That changed their energies by +0.55 eV at +1, +0.97 eV at 0 and +0.89 eV at −1. The results include those changes, while the structures and any other state's energy are the first cell's. Counting from the valence-band top, the first cell alone gave (+1/−1) at 0.17 eV. A still larger cell might move (+1/−1) and the formation energy by up to as much again, either way.", "The level (+1/−1) takes more than one electron at once, but there the charge 0 lies 0.03 eV higher by a hydrogen-like estimate, so near that a negative U isn't shown.", "At a charge of +1, it has 3 Ge at 1.90 to 2.84 Å, where Te had 6 Ge at 2.81 to 3.04 Å, and lies 0.9 Å off the site. At a charge of −1, it has 4 Ge at 1.96 to 3.02 Å, where Te had 6 Ge at 2.81 to 3.04 Å, and lies 1.0 Å off the site, and one Ge atom has moved 1.8 Å towards the defect's site.", "These energies put the crystal 65 meV per atom above its competing phases of other formulas, so it is taken as level with them, which narrows the chemical potentials' range or fixes them.", "At a charge of +1, 0 and −1 at least one starting structure didn't settle, or rearranged the whole cell, and is left out.", "F₂ is taken as no richer than at 1000 K and 1 bar, and all else is at 0 K. No growth is in equilibrium with so unstable a crystal. Its own atoms' chemical potentials are on average 0.07 eV higher than those that are used, and one element's may be several times that, which would shift the formation energies, but not the levels.", "The level (+1/−1) lies so near the conduction-band bottom that the charge −1 may not be stable. At a charge of +1, 0 and −1 the larger supercell changed the energy by far more than is usual, so the two cells may have relaxed to different structures, and the energies and levels there are less sure. Only the nearest neighbours are listed, so longer bonds may be left out.", "The remaining notes are on the crystal's structure and ground state.", "In r²SCAN+rVV10, a gap as narrow as this crystal's is often half the real one, or less."]}, "run_times": {"this_property": ["Our DFT code, r²SCAN single point, 2 runs (8 atoms): 5 s (54 k-points) and 8 s (200 k-points) on 4 vCPUs (AMD EPYC).", "Our DFT code, r²SCAN single point with band energies, 5 runs (8 atoms): from 7 s (112 k-points, bands at 27 k-points) to 14 s (112 k-points, bands at 101 k-points) on 4 vCPUs (AMD EPYC), summing to 44 s.", "Our DFT code, HSE06 single point with band energies, 3 runs (8 atoms, 108 k-points, bands at 3 k-points): 64 to 75 s each on 16 vCPUs (AMD EPYC), summing to 3.5 min.", "Our DFT code, r²SCAN DFPT permittivity and Born charges with their ground state (8 atoms, 50 k-points): 2.8 min on 4 vCPUs (AMD EPYC).", "Our DFT code, r²SCAN DFPT Γ-point phonons with their ground state (8 atoms, 50 k-points): 23 s on 16 vCPUs (AMD EPYC).", "pydefect, finite-size charge corrections, 19 runs: 2 to 3 s each on 4 vCPUs, summing to 40 s.", "Its runs, timed or not, include those on the perfect crystal, and any on an element, but not those behind its hull of competing phases."]}}